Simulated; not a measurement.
{"formula": "VWCr3", "space_group": "Cmcm", "property": "magnetic ground state among collinear orders", "method": {"name": "r²SCAN", "program": "dft", "known_error": "On metals of V to Ni other than oxides and halides in our tests, it told rightly whether a magnet has a net moment or is an antiferromagnet in 82 of 96, made strong magnets' net moments 14% too large on average, and gave moments to 13 of 22 that have no magnetic order. Its competing phases and elements may have used any of our builds. Put on one zero, their energies agreed within 0.13 meV per atom in nine of ten, but about one magnetic run in fifty ended in another state."}, "notes": ["The moments are spins alone, and a site's is that within a sphere whose radius is about 0.4 of its atom's shortest bond.", "A label such as Cr1 counts that element's sites, in the structure's order.", "The values with spin–orbit coupling rest on a further run, with no atom moved and the spins started along c. All the others leave it out.", "r²SCAN puts the magnetic metals Cr, Fe and Co too low in energy beside many of their compounds, so one that has been made can seem unstable, most of all where that element is among its competing phases.", "Plain r²SCAN's moments in the antiferromagnetic metals that we tested were about right where the measured ones are large, but 1 to 2 μB too high where those are about 2 μB or less. Plain r²SCAN also gives moments, small or large, to many metals that have no magnetic order."], "caution": "Some of these results are doubtful; see the notes after them.", "structure": {"cell": {"a": 4.196, "b": 14.929, "c": 4.196}, "sites": [["V", "4c", 0, 0.1503, 0.25], ["W", "4c", 0, 0.3488, 0.25], ["Cr", "4c", 0, 0.5486, 0.25], ["Cr", "4c", 0, 0.7502, 0.25], ["Cr", "4c", 0, 0.9519, 0.25]], "relaxed_in": "r²SCAN", "starting_structure": "a calculated one from the Alexandria database"}, "values": {"magnetic_order": "antiferromagnetic", "kind_of_order_is_decided_in_this_method": true, "net_moment_μB_per_formula_unit": 0.0, "site_moments_μB": {"V": [1.22, -1.22], "W": [0.47, -0.47], "Cr1": [1.83, -1.83], "Cr2": [1.05, -1.05], "Cr3": [1.83, -1.83]}, "with_spin_orbit": {"sizes_of_spin_moments_μB": {"V": 1.21, "W": 0.46, "Cr": {"from": 1.03, "to": 1.82}}}, "without_it_on_the_same_k_points": {"sizes_of_spin_moments_μB": {"V": 1.22, "W": 0.47, "Cr": {"from": 1.04, "to": 1.83}}}, "list_of_orders": [{"order": "the ground state's order (spins opposed in all of the Cr3–Cr3 pairs at 2.54 Å and all of the Cr2–V pairs at 2.57 Å)", "energy_meV_per_magnetic_atom": -75}, {"order": "spins opposed in all of the Cr3–Cr3 pairs at 2.54 Å (0.9 μB on V and 1.8 μB on only 2/3 of the Cr)", "energy_meV_per_magnetic_atom": -66}, {"order": "spins opposed in all of the Cr2–V pairs at 2.57 Å (0.2 μB on V and 0.2 μB on only 1/3 of the Cr)", "energy_meV_per_magnetic_atom": 0}]}, "ground_state": {"method": "r²SCAN", "program": "dft", "energy_above_hull_meV_per_atom": 101}, "notes_on_the_results": {"notes": ["By their coarse meshes of k-points, the list's energies can be several meV off.", "Spins are opposed in all of the Cr3–Cr3 pairs at 2.54 Å and in all of the Cr1–Cr3 pairs at 2.55 Å. The spins form alternating (101) layers, 1.5 Å apart.", "This is the lowest state found from 66 collinear starts. The list's distances and energies, per V or Cr atom, are from rougher runs with fewer k-points, on one structure close to the final one. With the two compared states relaxed and with the full k-points, this state lies 49 meV per V or Cr atom below the state without moments."]}}